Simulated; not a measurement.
{"formula": "ZnInGaO4", "space_group": "R3m", "property": "a dopant's or impurity's charge states, levels and formation energy", "of": {"defect": "Si on In's site"}, "series": ["Guests on In's site in ZnInGaO4 (R3m)", "Si on In's site in different crystals"], "results": {"r²SCAN": {"method": {"name": "r²SCAN supercell at one k-point, searched from several starting structures in PBEsol, corrected for its size, and set against HSE06's band edges, with the energies of the states that are stable or nearly so from a larger supercell of 175 atoms", "program": "VASP 6.6.1 for the supercells and the alignment of the band edges, and our DFT code for the host's permittivities, gap in HSE06 and competing phases, with our own scripts for the search, the relaxations and the size correction", "known_error": "As it's run here, 16 levels of single donors were 0.12 eV from measured ones on average, or 39% of their mean depth. It gave no value for 4 more, which may be the harder ones. The tests of the method as it's run here weren't blind: the calculation, and our rules for which values count, were refined after results on those cases had been seen, though nothing was fitted to them. With earlier builds and no larger supercell, a blind test missed our pass mark on 20 donors, whose depths were 0.15 eV from measured ones on average (75% of the mean depth). Formation energies were checked only for 8 interstitial 3d metals in Si, and were 0.43 eV (16%) from measured ones on average, and mostly too low.", "formation_energies": "They are VASP's, all raised by 0.09 eV, which is our DFT code's difference from it on single points at a charge of +1, each with its own elements. That is because VASP's PAW files here are lighter."}, "values": {"host_band_gap_in_HSE06_eV": 3.03, "stable_charges": [1, 0], "further_charges_may_be_stable": true, "transition_levels": [{"charges": "+1/0", "rests_on": "a hydrogen-like model with r²SCAN's band mass", "above_valence_band_eV": 3.0, "below_conduction_band_eV": 0.03, "kind": "shallow donor"}], "formation_energy_with_fermi_level_at_valence_band_top_eV": {"+1": -0.86, "0": 2.13}, "formation_energy_with_fermi_level_in_mid_gap_eV": 0.65, "growth_for_these_energies": {"favours_the_defect": "most", "chemical_potentials_from_elements_at_0_K_eV": {"Si": -3.15, "In": -0.02}, "in_equilibrium_with": ["the phases into which the crystal would decompose, in its place", "solid InO from Alexandria", "solid ZnO from the Materials Project", "solid In₂O₃ from the Materials Project", "solid Zn₂SiO₄ from the Materials Project"]}}, "bader_charges": {"method": "Bader's partition of r²SCAN's density in our DFT code, on VASP's structures and spins, in units of e. They are usually much smaller than formal charges.", "by_the_cell's_charge": {"+1": {"guest": 3.27, "atom_that_it_replaces": 1.96, "nearest_neighbours": [{"element": "O", "count": 6, "mean_charge": -1.42, "in_the_perfect_crystal": -1.31}]}}}, "second_code": {"method": "Our DFT code repeated the stable states in r²SCAN as single points on VASP's structures and spins, with its own PAW files and its own energies of the elements. It then searched each for a lower electronic state, with the spin free and the atoms held. The structures, the band edges, any change in a larger supercell and any hydrogen-like estimate are taken from the first calculation, so those aren't checked.", "formation_energy_from_the_elements_in_mid_gap": {"VASP_eV": -2.57, "dft_eV": -2.47, "difference_as_percent": 3.6}, "search_by_charge": {"+1": "It found no state more than 0.05 eV lower."}}}, "HSE06": {"method": {"name": "HSE06 supercell at one k-point, with the atoms relaxed from where r²SCAN left them after a search in PBEsol, and corrected for its size, with r²SCAN's changes of energy in a larger supercell of 175 atoms", "program": "Our DFT code, after the semilocal runs in VASP 6.6.1, with our own scripts for the search, the relaxations and the size correction", "known_error": "As it's run here, 19 levels of single donors were 0.10 eV from measured ones on average, or 32% of their mean depth. It gave no value for 1 more, which may be the harder ones. The tests of the method as it's run here weren't blind: the calculation, and our rules for which values count, were refined after results on those cases had been seen, though nothing was fitted to them. With an earlier build of VASP, no larger supercell and the atoms held, a blind test missed our pass mark on 20 donors, whose depths were 0.13 eV from measured ones on average (59% of the mean depth)."}, "values": {"host_band_gap_eV": 3.06, "stable_charges": [1, 0], "further_charges_may_be_stable": true, "transition_levels": [{"charges": "+1/0", "rests_on": "a hydrogen-like model with r²SCAN's band mass", "above_valence_band_eV": 3.03, "below_conduction_band_eV": 0.03, "kind": "shallow donor"}]}}, "DD-RSH-CAM": {"method": {"name": "DD-RSH-CAM supercell at one k-point, with the atoms relaxed from where r²SCAN left them after a search in PBEsol, and corrected for its size, with r²SCAN's changes of energy in a larger supercell of 175 atoms", "program": "Our DFT code, after the semilocal runs in VASP 6.6.1, with our own scripts for the search, the relaxations and the size correction", "known_error": "As it's run here, 20 levels of single donors were 0.15 eV from measured ones on average, or 50% of their mean depth, and mostly too deep. The tests of the method as it's run here weren't blind: the calculation, and our rules for which values count, were refined after results on those cases had been seen, though nothing was fitted to them. With an earlier build of VASP, no larger supercell and the atoms held, a blind test missed our pass mark on 17 donors, whose depths were 0.19 eV from measured ones on average (79% of the mean depth)."}, "values": {"host_band_gap_eV": 4.49, "stable_charges": [1, 0], "further_charges_may_be_stable": true, "transition_levels": [{"charges": "+1/0", "rests_on": "a hydrogen-like model with r²SCAN's band mass", "above_valence_band_eV": 4.46, "below_conduction_band_eV": 0.03, "kind": "shallow donor"}]}}}, "agreement": "The functionals r²SCAN, HSE06 and DD-RSH-CAM agree that this defect can turn positive (a donor level), and that it is stable at a charge of +1 and 0. A level counts here however deep it is, and needn't dope the crystal. Further charges may be stable in each. The one level that can be compared is (+1/0): r²SCAN, HSE06 and DD-RSH-CAM make it shallow by the same hydrogen-like model, and differ by under 1% of the gap. These results aren't independent: the hybrids start from r²SCAN's structures and spins, or from each other's, and try no other charge, and r²SCAN takes HSE06's band edges.", "formation_energy_from_the_elements_in_mid_gap": {"about": "The guest comes from its element at 0 K, and any atom that it replaces returns to its own, so no compound limits their chemical potentials. The Fermi level is in the middle of HSE06's gap, and each method has its own lowest charge there. The elements have r²SCAN's structures and magnetic orders in each method, but for weak moments and moves worth under 0.05 eV, and any change that r²SCAN found in a larger supercell is added in each. Unless it's noted otherwise, the r²SCAN and rev-vdW-DF2 values are VASP's, shifted by our DFT code's difference from it on single points in r²SCAN. The HSE06 value comes from the same code and supercells as its levels, with no dispersion forces. The rev-vdW-DF2 value comes from single points in VASP on r²SCAN's structures and spins, at each charge within 0.5 eV of the lowest in r²SCAN. HSE06's and rev-vdW-DF2's formation energies haven't been checked against measurements.", "r²SCAN": {"program": "VASP, shifted towards our DFT code", "charge": 1, "energy_eV": -2.47}, "HSE06": {"program": "our DFT code", "charge": 1, "energy_eV": -2.75, "by_charge_with_fermi_level_at_valence_band_top_eV": {"+1": -4.28}}, "rev-vdW-DF2": {"program": "VASP, shifted towards our DFT code", "charge": 1, "energy_eV": -3.02}, "agreement": {"on_the_sign": "they agree", "spread_eV": 0.55, "spread_as_percent_of_the_mean_size": 20}}, "explaining_quantities": {"about": "These are for the first supercell, and the charges that came out stable, except those whose energy is only an estimate. Each functional relaxes from the last one's structure, and stops once it's predicted to gain under 8 meV more (16 in r²SCAN, after its first step), so distances may be a few hundredths of an Å off its own minimum, or still the last one's. One k-point can split bonds that should be equal, by as much as 6% for a soft centre in a narrow gap, and so a splitting of that size doesn't show a real distortion. A guest's move off its site may be false too. Orbitals are Kohn–Sham ones at the supercell's one k-point, which misses the band edges, and count from that functional's own valence-band top with no correction for the cell's charge, so they aren't transition levels. The nearest atoms needn't all be bonded.", "host_band_edges_on_r²SCAN's_structure_with_the_mean_potentials_aligned": {"r²SCAN": {"valence_band_top_eV": 0.0, "conduction_band_bottom_eV": 1.76}, "HSE06": {"valence_band_top_eV": -0.96, "conduction_band_bottom_eV": 2.07}}, "host_static_permittivity_in_r²SCAN_principal_values": [9.4, 9.4, 13.0], "r²SCAN": {"moments_and_shares": "within VASP's atomic spheres", "nearest_atoms_of_the_replaced_atom_Å": {"O": [2.18, 2.19, 2.19, 2.19, 2.19, 2.19]}, "by_charge": {"+1": {"nearest_atoms_Å": {"O": [1.86, 1.86, 1.87, 1.87, 1.87, 1.89]}, "guest_off_its_site_Å": 0.02, "largest_move_of_a_host_atom_Å": 0.35, "the_cell's_moment_μB": 0, "highest_filled_orbital": {"eV": -0.16, "percent_on_the_guest": 0}, "lowest_empty_orbital": {"eV": 2.55, "percent_on_the_guest": 1}}}}, "HSE06": {"moments_and_shares": "Hirshfeld's and Voronoi's, in our DFT code", "nearest_atoms_of_the_replaced_atom_Å": {"O": [2.18, 2.18, 2.18, 2.18, 2.19, 2.19]}, "by_charge": {"+1": {"nearest_atoms_Å": {"O": [1.86, 1.86, 1.87, 1.87, 1.87, 1.89]}, "guest_off_its_site_Å": 0.01, "largest_move_of_a_host_atom_Å": 0.34, "the_cell's_moment_μB": 0, "highest_filled_orbital": {"eV": -0.14, "percent_on_the_guest": 0}, "lowest_empty_orbital": {"eV": 3.88, "percent_on_the_guest": 1}}}}, "DD-RSH-CAM": {"moments_and_shares": "Hirshfeld's and Voronoi's, in our DFT code", "nearest_atoms_of_the_replaced_atom_Å": {"O": [2.18, 2.18, 2.18, 2.18, 2.19, 2.19]}, "by_charge": {"+1": {"nearest_atoms_Å": {"O": [1.85, 1.85, 1.86, 1.86, 1.86, 1.89]}, "guest_off_its_site_Å": 0.01, "largest_move_of_a_host_atom_Å": 0.35, "the_cell's_moment_μB": 0, "highest_filled_orbital": {"eV": -0.05, "percent_on_the_guest": 0}, "lowest_empty_orbital": {"eV": 5.34, "percent_on_the_guest": 1}}}}}, "structure": {"host": {"relaxed_in": "r²SCAN", "relaxed_by": "our DFT code", "cell": {"a": 3.311, "c": 25.765}, "sites": [["Zn", "3a", 0, 0, 0], ["In", "3a", 0, 0, 0.2157], ["Ga", "3a", 0, 0, 0.4317], ["O", "3a", 0, 0, 0.0977], ["O", "3a", 0, 0, 0.3553], ["O", "3a", 0, 0, 0.5074], ["O", "3a", 0, 0, 0.9235]], "starting_structure": "a calculated one from the Materials Project"}, "defect_in_r²SCAN": {"supercell_vectors_Å": [[-4.966, -8.601, 0.0], [4.966, -8.601, 0.0], [-1.655, -4.779, 8.588]], "the_16_nearest_atoms_from_the_guest_by_charge_Å": {"+1": [["O", 1.37, 0.78, 0.98], ["O", 0.01, -1.58, 0.98], ["O", 0.0, 1.58, -1.0], ["O", -1.37, -0.79, -1.0], ["O", -1.37, 0.79, 1.0], ["O", 1.38, -0.8, -1.01], ["O", 0.0, 0.0, -3.23], ["In", -3.26, 0.0, -0.01], ["In", -1.62, 2.83, -0.01], ["In", -1.63, -2.83, -0.01], ["In", 1.64, 2.83, -0.01], ["In", 1.65, -2.83, -0.02], ["In", 3.28, -0.01, -0.02], ["Zn", 1.62, 0.92, 2.97], ["Zn", 0.01, -1.86, 2.97], ["Zn", -1.6, 0.92, 3.02]]}}}, "notes": {"on all the methods": ["Charges from +1 to −1 were calculated, in a supercell of 63 atoms whose images lie 9.9 Å apart. There, at one mean-value k-point, away from Γ, VASP relaxed 16 defect structures with PBEsol, and then, with r²SCAN, the best at each charge that the defect held. A relaxation stops, often at its first step in the second functional, once it is predicted to gain under 4 meV more in the first or 8 meV in the second (16 after its first step), and that gain is counted. One that runs out of steps may have up to 50 meV left. The size correction (after Kumagai and Oba) uses a static permittivity of 9.4 to 13.0 by axis. Of the structures in PBEsol, 4 began from random distortions, at a charge of +1. Where PBEsol left other forms near the best there, the lowest few were relaxed in r²SCAN too. That stage found no clearly lower state that is counted.", "At a charge of −1 the extra electrons spread widely from each of the search's usual starting structures that settled in PBEsol, whose conduction band lies too low. So four distorted starting structures were relaxed again at a k-point where that band lies 1.12 eV higher. None gave a settled structure with those electrons localised in the gap. A DX centre isn't ruled out.", "Only the nearest neighbours are listed, so longer bonds may be left out.", "Every value leaves out spin–orbit coupling, which in r²SCAN narrows the host's gap by 0.02 eV (1%).", "The host was relaxed with its symmetry kept. On a coarser k-mesh that both codes took, VASP's gap with the supercell's PAW files differs from our DFT code's in HSE06 by −0.051 eV (−1.7%), and in DD-RSH-CAM by −0.065 eV (−1.5%). The conduction-band bottom is set by our DFT code's gap, so depths below it from VASP's cells would change by as much against VASP's own.", "DD-RSH-CAM's share of exact exchange comes from the electronic permittivity in r²SCAN, and wasn't made self-consistent. Fitted to the screening in the random-phase approximation on r²SCAN's bands, its inverse range is 1.45 Å⁻¹.", "The search can still miss a lower structure. In 91 settled defects of a random sample, twelve further random starting structures at each charge that they held lowered the least energy at some Fermi level by over 0.1 eV in 11, in r²SCAN's first supercell. The median of those falls was 0.4 eV (17% of the gap), and the largest 1.9 eV. Counting unstable charges too, 27 of 424 states fell by over 0.1 eV. This record's values include no such further random structures.", "To scale any error here, 0.1 eV is 3.3% of this crystal's gap in HSE06. The tests and other runs of ours that the methods' notes cite mostly used earlier builds of the programs."], "on r²SCAN": ["Aligned by the mean electrostatic potential, HSE06's valence-band top lies 0.96 eV below r²SCAN's, and its conduction-band bottom 0.32 eV above r²SCAN's, whose gap is 1.76 eV with the supercell's settings. Unless it is said below, a deep level stays put while those edges move, so its depth changes by that edge's shift.", "With r²SCAN, VASP also relaxed the states that are stable or nearly so in a larger supercell, of 175 atoms whose images lie 12.8 Å apart, and corrected them likewise. That changed their energies by −0.12 eV at +1. The results include those changes, while the structures are the first cell's. Any other charge takes the change of the nearest one that was repeated. Counting from the valence-band top, the first cell alone gave (+1/0) shallow, about 0.029 eV from the conduction-band bottom by a hydrogen-like model. A still larger cell might move the formation energy by up to as much again, either way.", "The level (+1/0) is shallow: no deeper state of its electron was found by a search that began in PBEsol, and a hydrogen-like model with a calculated band mass of 0.23 free-electron masses binds it by roughly 0.029 eV.", "At a charge of +1, it has 6 O at 1.86 to 1.89 Å, where In had 6 O at 2.19 Å.", "These energies put the crystal 22 meV per atom above its competing phases of other formulas, which is within the functional's error, so it is taken as level with them, which narrows the chemical potentials' range or fixes them.", "O₂ is taken as no richer than at 1000 K and 1 bar, and all else is at 0 K. With the Fermi level less than 0.86 eV above the valence-band top its energy is below zero, so it would form until it had pushed the Fermi level back.", "HSE06 often makes so wide a gap too narrow, by a few tenths of an eV or, in the widest, by over 2 eV, so levels may lie further from one edge or both than is given, and one just inside the true gap may be missed. The edges' error also passes into the formation energies of charged states, and of those with a shallow or localised carrier.", "The chemical potentials rest on energies at 0 K in r²SCAN, by our DFT code, of the elements, the host and any competing phases, each relaxed within its symmetry and searched for lower magnetic states in small cells. Those phases were picked from lists of known and predicted crystals by earlier calculations and learned potentials' estimates, so one may have been missed. Unmeasured cells that seem to be only the host with a little of the guest weren't counted.", "The potentials depend on a compound of which our lists have no measured structure. If it isn't really so stable, the defect would usually cost less."], "on HSE06": ["Our DFT code then relaxed the perfect cell and two of the defect's structures in HSE06, on the same lattice. The perfect cell's atoms moved by up to 0.01 Å, which gained 0.02 eV, and the defect's structures were given the same moves beforehand. The valence-band top and the gap of 3.06 eV are HSE06's by our DFT code for the crystal's own cell, whose atoms were relaxed likewise, but on a k-mesh and with its symmetry kept. That widened the gap by 0.03 eV.", "At each structure's end our DFT code searched for a lower electronic state, with the net spin free. The atoms were held in that search, so it can miss a state that is lower only once they have moved. For the states that count it found none more than 0.03 eV lower.", "With r²SCAN, VASP also relaxed the states that are stable or nearly so in a larger supercell, of 175 atoms whose images lie 12.8 Å apart, and corrected them likewise. That changed their energies by −0.12 eV at +1. HSE06 wasn't run in that cell, and its energies at those charges are given the same changes. Any other charge takes the change of the nearest one that was repeated.", "As the Fermi level rises through the gap, the defect's charge goes from +1 to 0. (+1/0) is shallow: no deeper state of its electron was found, and a hydrogen-like model with a calculated band mass of 0.23 free-electron masses binds it by roughly 0.029 eV. No negative state was found to be stable in the gap.", "Counting from the valence-band top, the study from r²SCAN's energies, in HSE06's gap of 3.03 eV on r²SCAN's structure, has (+1/0) shallow, about 0.029 eV from the conduction-band bottom by a hydrogen-like model.", "At a charge of +1, it has 6 O at 1.86 to 1.89 Å, where In had 6 O at 2.18 Å.", "In HSE06 some of the charge is in a band at a charge of 0, so that state is left out.", "The defect's own relaxation in HSE06 gained 0.02 eV at +1.", "These further numbers aren't settled. A state at a charge of 0 isn't counted, since some of the charge is in a band. If it is counted, then by HSE06's own states, at +1 and 0, (+1/0) lies 0.50 eV inside the conduction band. The energy of so spread an electron depends on the cell. At its one k-point, the perfect crystal's lowest empty level lies 0.99 eV above the conduction-band bottom, and the electron gains up to 0.18 eV by exchange with itself.", "A shallow level's depth isn't the hybrid's own, since the model takes the mass and permittivity that the study in r²SCAN used. HSE06 often makes so wide a gap too narrow, by a few tenths of an eV or, in the widest, by over 2 eV, so levels may lie further from one edge or both than is given, and one just inside the true gap may be missed."], "on DD-RSH-CAM": ["Our DFT code then relaxed the perfect cell and two of the defect's structures in DD-RSH-CAM, on the same lattice. The perfect cell's atoms moved by up to 0.02 Å, which gained 0.06 eV, and the defect's structures were given the same moves beforehand. The valence-band top and the gap of 4.49 eV are DD-RSH-CAM's by our DFT code for the crystal's own cell, whose atoms were relaxed likewise, but on a k-mesh and with its symmetry kept. That widened the gap by 0.06 eV. DD-RSH-CAM's share of exact exchange falls from 100% at short range to 24% at long range, which is the inverse of the crystal's electronic permittivity, and is half way between at 0.3 Å.", "At each structure's end our DFT code searched for a lower electronic state, with the net spin free. The atoms were held in that search, so it can miss a state that is lower only once they have moved. For the states that count it found none more than 0.03 eV lower.", "With r²SCAN, VASP also relaxed the states that are stable or nearly so in a larger supercell, of 175 atoms whose images lie 12.8 Å apart, and corrected them likewise. That changed their energies by −0.12 eV at +1. DD-RSH-CAM wasn't run in that cell, and its energies at those charges are given the same changes. Any other charge takes the change of the nearest one that was repeated.", "As the Fermi level rises through the gap, the defect's charge goes from +1 to 0. (+1/0) is shallow: no deeper state of its electron was found, and a hydrogen-like model with a calculated band mass of 0.23 free-electron masses binds it by roughly 0.029 eV. No negative state was found to be stable in the gap.", "Counting from the valence-band top, the study from r²SCAN's energies, in HSE06's gap of 3.0 eV, has (+1/0) shallow, about 0.029 eV from the conduction-band bottom by a hydrogen-like model.", "At a charge of +1, it has 6 O at 1.85 to 1.89 Å, where In had 6 O at 2.18 Å.", "In DD-RSH-CAM some of the charge is in a band at a charge of 0, so that state is left out.", "The defect's own relaxation in DD-RSH-CAM gained 0.02 eV at +1.", "These further numbers aren't settled. A state at a charge of 0 isn't counted, since some of the charge is in a band. If it is counted, then by DD-RSH-CAM's own states, at +1 and 0, (+1/0) lies 0.20 eV inside the conduction band. The energy of so spread an electron depends on the cell. At its one k-point, the perfect crystal's lowest empty level lies 1.03 eV above the conduction-band bottom, and the electron gains up to 0.48 eV by exchange with itself.", "A shallow level's depth isn't the hybrid's own, since the model takes the mass and permittivity that the study in r²SCAN used. In our tests on oxides of Zn, Cd or main-group metals, DD-RSH-CAM's gap was usually wider than the measured one, in nine of them by 0.7 eV on average. So this gap may be too wide, and levels may lie nearer one edge or both than is given."]}, "run_times": ["HSE06 single point, with a search for lower states, in our DFT code (63 atoms): 171 s on 8 vCPUs (AMD EPYC).", "HSE06 relaxation, with a search for lower states, in our DFT code (63 atoms): 124 s on 8 vCPUs (AMD EPYC).", "HSE06 band edges of the host in our DFT code (7 atoms): 11 s on 16 vCPUs (AMD EPYC).", "HSE06 relaxation of the host's own cell in our DFT code (7 atoms): 36 s on 8 vCPUs (AMD EPYC).", "HSE06 band edges of the host in our DFT code (7 atoms): 19 s on 8 vCPUs (AMD EPYC).", "HSE06 relaxation, with a search for lower states, in our DFT code, 2 runs (63 atoms): 14 to 16 s each on one H200.", "DD-RSH-CAM single point, with a search for lower states, in our DFT code (63 atoms): 296 s on 8 vCPUs (AMD EPYC).", "DD-RSH-CAM relaxation, with a search for lower states, in our DFT code (63 atoms): 214 s on 8 vCPUs (AMD EPYC).", "DD-RSH-CAM band edges of the host in our DFT code (7 atoms): 19 s on 16 vCPUs (AMD EPYC).", "DD-RSH-CAM relaxation of the host's own cell in our DFT code (7 atoms): 60 s on 8 vCPUs (AMD EPYC).", "DD-RSH-CAM band edges of the host in our DFT code (7 atoms): 63 s on 8 vCPUs (Intel Xeon).", "DD-RSH-CAM relaxation, with a search for lower states, in our DFT code, 2 runs (63 atoms): 27 to 30 s each on one H200.", "HSE06 single point of a reference in our DFT code, 2 runs (1 to 2 atoms): 11 to 26 s each on 8 vCPUs (AMD EPYC).", "r²SCAN single point, with a search for lower states, in our DFT code, 2 runs (63 atoms): 30 to 37 s each on 8 vCPUs (AMD EPYC).", "r²SCAN single point of a reference in our DFT code, 2 runs (1 to 2 atoms): 3 to 4 s each on 8 vCPUs (AMD EPYC)."]}